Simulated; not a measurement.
{"formula": "Na5PaO5", "space_group": "C2/m", "property": "relaxed structure and formation energy", "method": {"name": "r²SCAN", "program": "dft", "known_error": "On compounds of Pa to Cm in our tests, with or without rVV10, it missed over 50 measured formation enthalpies by 0.07 to 0.08 eV per atom and 147 volumes by 2.2% on average. Its competing phases and elements may have used any of our builds. Put on one zero, their energies agreed within 0.13 meV per atom in nine of ten, but about one magnetic run in fifty ended in another state."}, "notes": ["A learned potential took the relaxation's first steps, and DFT finished it. No distortion of lower symmetry was looked for, except any that an order of spins or orbitals brings, so the crystal may be unstable against one.", "The values with spin–orbit coupling rest on a further run, with no atom moved. All the others leave it out. With Pa to Cm we haven't tested the coupling's effect on the formation energy against measurement, and it can differ much between functionals and between programs.", "The hull is built from a list of measured and predicted phases of these elements, in the same method. Most of those were relaxed by a learned potential and then loosely by DFT, which in a few left the potential's cell as it was.", "In our tests the cohesive energies of Th to Cm missed by up to 1 eV per atom.", "A label such as Na1 counts that element's sites, in the structure's order.", "The formation energy is relative to bcc Na, tetragonal Pa and O₂ molecules.", "Our list of phases has no other structure of this formula, so none was compared.", "Few compounds of Pa have been made, so a missing competing phase is likelier than usual.", "Protactinium has no stable isotope, so this crystal is radioactive.", "Where empty 5f levels set the gap, that in r²SCAN can be far narrower than a hybrid functional's, and we haven't tested it against measurement.", "With spin–orbit coupling a gap in r²SCAN is usually too narrow, so it needn't be nearer the real one than the gap without."], "values": {"formation_energy_eV_per_atom": -2.406, "energy_above_hull_meV_per_atom": 0, "cohesive_energy_eV_per_atom": 4.77, "band_gap_eV": 2.94, "gap_is_direct": false, "least_direct_gap_eV": 2.99, "density_g_per_cm3": 4.43, "volume_Å3_per_atom": 14.51, "magnetic_order": "none", "formation_energy_with_spin_orbit_eV_per_atom": -2.416, "band_gap_with_spin_orbit_eV": 2.68, "least_direct_gap_with_spin_orbit_eV": 2.72, "dimensions_of_bonding": 3, "is_polar": false, "nearest_neighbours_Å": {"Pa–O": 2.15, "Na–O": 2.26}, "neighbours": {"Na1": "4 O (2 at 2.26 and 2 at 2.41 Å) [NaO₄ square, angles 81 to 99°]", "Na2": "5 O at 2.36 to 2.61 Å [NaO₅ square pyramid]", "Na3": "5 O (3 at 2.34, 1 at 2.42 and 1 at 2.49 Å) [distorted NaO₅ square pyramid]", "Pa": "6 O (2 at 2.15, 2 at 2.17 and 2 at 2.30 Å) [PaO₆ octahedron]", "O1": "2 Pa at 2.30 Å and 4 Na (2 at 2.49 and 2 at 2.61 Å)", "O2 and O3": "1 Pa at 2.15 to 2.17 Å and 5 Na at 2.26 to 2.42 Å"}, "shortest_distances_of_other_pairs_Å": {"Na–Na": 3.06, "Na–Pa": 3.31}, "lowest_mixture_of_other_formulas": [{"formula": "Na3PaO4", "space_group": "Fmmm", "share_of_atoms": 0.727, "formation_energy_eV_per_atom": -2.733, "structure_is_by_analogy": true}, {"formula": "Na2O", "space_group": "Fm-3m", "share_of_atoms": 0.273, "formation_energy_eV_per_atom": -1.356, "structure_is_from": "the Materials Project"}], "energy_above_that_mixture_meV_per_atom": -48}, "structure": {"cell": {"a": 11.064, "b": 4.599, "c": 6.623, "beta": 108.7}, "sites": [["Na", "2a", 0, 0, 0], ["Na", "4i", 0.296, 0, 0.1643], ["Na", "4i", 0.3179, 0, 0.6441], ["Pa", "2c", 0, 0, 0.5], ["O", "2d", 0, 0.5, 0.5], ["O", "4i", 0.1395, 0, 0.3358], ["O", "4i", 0.1504, 0, 0.8059]], "relaxed_in": "r²SCAN", "before_relaxation": {"source": "a calculated one from the Alexandria database", "space_group": "C2/m", "cell": {"a": 11.23, "b": 4.633, "c": 6.696, "beta": 108.71}, "sites": [["Na", "2a", 0, 0, 0], ["Na", "4i", 0.2961, 0, 0.1651], ["Na", "4i", 0.3178, 0, 0.643], ["Pa", "2c", 0, 0, 0.5], ["O", "2d", 0, 0.5, 0.5], ["O", "4i", 0.1381, 0, 0.3362], ["O", "4i", 0.1494, 0, 0.8038]]}}, "notes_on_the_results": {"notes": ["Through its 4 O, Na1 shares edges with 2 Na and 2 Pa, and corners with 12 Na (Na–O–Na 97 to 174°). Through its 5 O, Na2 shares edges with 6 Na and 2 Pa, and corners with 7 Na (Na–O–Na 94 to 180°) and 2 Pa. Through its 5 O, Na3 shares edges with 5 Na and 3 Pa, and corners with 9 Na (Na–O–Na 94 to 180°). Through its 6 O, Pa shares edges with 12 Na, and corners with 4 Na and 2 Pa (Pa–O–Pa 180°).", "The relaxed crystal is itself among the listed phases, one from Alexandria.", "No moments survive from a start with parallel spins.", "The band gap is indirect, from the zone-boundary point k = (1, 0, −0.5) to Γ. The least direct gap lies at Γ. Here k is in the reciprocal axes of the conventional cell."]}, "run_times": {"relaxation_and_ground_state": ["The learned potential PET-MAD, first guess at the structure, which DFT may not use (11 atoms): 13 s on 4 vCPUs (AMD EPYC).", "r²SCAN single point, 3 runs (11 atoms): from 8 s (36 k-points) to 17 s (240 k-points) on 4 vCPUs (Intel Xeon), summing to 36 s.", "r²SCAN relaxation (11 atoms, 60 k-points, 6 steps): 14 s on 4 vCPUs (Intel Xeon).", "r²SCAN single point with band energies (11 atoms, 60 k-points, bands at 130 k-points): 6 s on 16 vCPUs (Intel Xeon).", "r²SCAN single point with band energies (11 atoms, 60 k-points, bands at 21 k-points): 9 s on 4 vCPUs (Intel Xeon).", "r²SCAN+SOC single point with band energies, 2 runs (11 atoms, 36 k-points): 6 s (bands at 11 k-points) and 10 s (with a search for the band edges over many further k-points) on 16 vCPUs (Intel Xeon).", "Together these used 11 vCPU-minutes."]}}